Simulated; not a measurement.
{"formula": "ZnBi", "space_group": "P6_3/mmc", "property": "orbital make-up of the electronic states", "method": {"name": "r²SCAN+rVV10, with Löwdin's projections of the states", "program": "our DFT code", "known_error": "In our tests on 61 crystals, our DFT code and VASP agreed within 0.05 eV on a centre and 1 point on a share nine times in ten, but another choice of orbitals often changes a share by 10 to 60% of itself, and typically moves a centre by 0.1 eV, or by 0.3 for an early metal's d and 0.7 for a metal's p."}, "notes": ["Our DFT code projects the states on free atoms' orbitals, made orthogonal by Löwdin's method, and our own script averages over energy, so counts and shares are approximate.", "A shell's centre is the mean energy of the middle 80% of its filled states, over all its element's atoms, and its marks are the means around their 10% and 90% points. Its count includes its share of the bonds, so a formally empty shell has one too.", "In our tests against measurement (in arXiv:1505.05245 and arXiv:2007.11150), r²SCAN put the d states of Zn and Cd 1.6 to 3.2 eV too high.", "Energies are from the Fermi level, and states are counted down to −17 eV. A shell may have gaps between its marks, so its centre is a mean and needn't be a level. Weight in a distant band can pull a mark far out, and the centre too.", "Densities of states are of both spins, and are converged to about 5%, except beside narrow peaks and in dips. Those at the Fermi level are averaged over about 0.1 eV, so beside a steep edge they take in its tail.", "The rest of the states lies in shells that aren't named, such as most elements' outer s, or in no orbital, as between the atoms. Most metals' empty p shells aren't projected on, so their neighbours' counts and shares take in part of that weight.", "These states are calculated without spin–orbit coupling, which would split Bi 6p."], "caution": "The crystal's structure or ground state is in some doubt; see the notes after the results.", "structure": {"cell": {"a": 4.627, "c": 5.171}, "sites": [["Zn", "2a", 0, 0, 0], ["Bi", "2c", "1/3", "2/3", 0.25]], "relaxed_in": "r²SCAN+rVV10", "starting_structure": "a calculated one from the Alexandria database"}, "values": {"filled_shells": {"Zn 3d": {"electrons_per_atom": 10.0, "centre_eV": -7.82, "lower_mark_eV": -8.2, "upper_mark_eV": -7.5}, "Bi 6s": {"electrons_per_atom": 2.0, "centre_eV": -11.1, "lower_mark_eV": -12.4, "upper_mark_eV": -5.8}, "Bi 6p": {"electrons_per_atom": 3.7, "centre_eV": -2.97, "lower_mark_eV": -6.7, "upper_mark_eV": -0.6}}, "states_at_the_fermi_level_per_eV_per_atom": 0.33, "mean_states_per_eV_per_atom_in_ranges_from_the_fermi_level": {"−1.5 to 0 eV": 0.41, "−0.3 to 0 eV": 0.36, "0 to 0.3 eV": 0.33, "0 to 1.5 eV": 0.41}, "shares_at_the_fermi_level_percent": {"Bi 6p": 73, "Bi 6s": 3, "Zn 3d": 1, "the rest": 23}, "states_at_the_fermi_level_per_eV_per_atom_of_its_element": {"Zn 3d": 0.009, "Bi 6s": 0.017, "Bi 6p": 0.49}}, "ground_state": {"method": "r²SCAN+rVV10", "program": "our DFT code", "energy_above_hull_meV_per_atom": 127, "magnetic_order": "none"}, "notes_on_the_results": {"notes": ["Within 1.5 eV of the Fermi level the density of states, per eV and atom and averaged over about 0.1 eV, is highest (0.53) at +0.95 eV. Within 1.5 eV of the Fermi level it is lowest (0.32) at the lower end of that range.", "The remaining notes are on the crystal's structure and ground state.", "Another structure of this formula, one from the Materials Project in space group Pbca, lies 24 meV per atom below the crystal."]}, "run_times": {"this_property": ["Our DFT code, r²SCAN+rVV10 single point with density of states (4 atoms, 567 k-points, 3,328-point k-mesh for the density of states): 29 s on 4 vCPUs (Intel Xeon)."]}}